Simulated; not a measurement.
{"formula": "CrSb2", "space_group": "Pnnm", "property": "sound speeds, the Debye temperature, and rough estimates of the thermal conductivity", "method": {"name": "Christoffel's equation for sound, starting from the crystal as relaxed in PBE+D3", "program": "dft", "in_general": "The elastic constants, from strained cells in the ground state's own method, give the speeds and the Debye temperature. Cahill's model gives the conductivity of a glass, and Slack's formula a rough one for the crystal, with no scattering calculated and the anharmonicity guessed from Poisson's ratio. In our test on 51 measured crystals, with r²SCAN's elastic constants, Slack's was typically off by a factor of 2.6, either way. The ground state's own program gives the stresses. Our own scripts fit the elastic constants to them, and apply the published formulas."}, "caution": "Some of these results are doubtful; see the notes after them.", "values": {"longitudinal_sound_speed_of_a_polycrystal_in_km/s": null, "shear_sound_speed_of_a_polycrystal_in_km/s": null, "Debye_mean_of_the_sound_speeds_in_km/s": null, "highest_sound_speed_in_any_direction_in_km/s": null, "lowest_sound_speed_in_any_direction_in_km/s": null, "acoustic_impedance_of_a_polycrystal_in_MRayl": null, "Debye_temperature_from_the_elastic_constants_in_K": null, "least_lattice_thermal_conductivity_at_300_K_by_Cahill's_model_in_W/(m_K)": null, "lattice_thermal_conductivity_at_300_K_by_Slack's_formula_in_W/(m_K)": null}, "structure": {"cell": {"a": 5.958, "b": 6.807, "c": 3.264}, "sites": [["Cr", "2a", 0, 0, 0], ["Sb", "4g", 0.1819, 0.3619, 0]], "relaxed_in": "PBE+D3", "starting_structure": "a measured one from the Crystallography Open Database"}, "notes_on_the_results": {"notes": ["Sound, from the elastic constants by the DFT code's PBE+D3: there are no speeds to give.", "Stiffness: a strain of about 1% moves atoms by up to 0.04 Å, which gains up to 3 meV per atom, so the crystal is unstable or nearly so, and there are no reliable elastic constants.", "A linear fit to the stresses all the same gives, in GPa, C₁₁ = 298, C₁₂ = 219, C₁₃ = 426, C₂₂ = 335, C₂₃ = 424, C₃₃ = 1066, C₄₄ = 29.8, C₅₅ = 57.1, C₆₆ = 72.7 (atoms relaxed under strains of about 1%, x along a and y in the plane of a and b, averaged over magnetic domains). Hill's mean of those gives a bulk modulus of 320 GPa and a shear modulus of 62.4 GPa. These numbers may be far off, and don't count as results."], "on_the_method": {"caveats": ["D3's coefficients change steeply with this crystal's size, which may have given it a false cell, energy, modulus or magnetic order."]}}, "run_times": {"this_calculation": ["PBE+D3 relaxation in a fixed cell for the elastic constants, 9 runs (12 atoms, 504 k-points, spin-polarised): from 40 s (3 steps) to 4.1 min (5 steps) on 16 vCPUs, summing to 16 min.", "PBE+D3 single point for the elastic constants (12 atoms, 504 k-points, spin-polarised): 16 s on 16 vCPUs (AMD EPYC).", "Together these used 4.4 vCPU-hours."]}}